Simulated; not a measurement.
{"title": "First ligand exchange, on β-Si₃N₄(0001) with 6.0 NH₂ and 6.0 NH per nm²: Pd(acac)₂ binds at N–H and loses acac as Hacac", "sort": "first ligand exchange", "process": "Steps of this sort occur in a precursor's half-cycle of atomic layer deposition. These molecules and this surface are one of many combinations that were calculated for comparison, and need not be a working process.", "equation": "N–H* + Pd(acac)₂ → N–Pd(acac)* + Hacac", "notation": "A star marks what is bound to the surface. acac is acetylacetonato.", "surface": "β-Si₃N₄(0001) with 6.0 NH₂ and 6.0 NH per nm²", "molecules": ["Pd(acac)₂, bis(acetylacetonato)palladium", "Hacac, acetylacetone (enol)"], "series": [{"series": "on several surfaces: Pd(acac)₂ binds at X–H and loses acac as Hacac", "what_changes": "the surface", "here": "β-Si₃N₄(0001) with 6.0 NH₂ and 6.0 NH per nm²"}, {"series": "on β-Si₃N₄(0001) with 6.0 NH₂ and 6.0 NH per nm²: M(acac)₂ binds at N–H and loses acac as Hacac", "what_changes": "the central atom M", "here": "Pd"}, {"series": "on β-Si₃N₄(0001) with 6.0 NH₂ and 6.0 NH per nm²: PdL₂ binds at N–H and loses L as HL", "what_changes": "the ligand L", "here": "acac"}], "method": {"slab": "The slab was cut from the bulk crystal, with five atomic planes. Its lowest layers are held at the bulk's places, and their cut bonds are capped with H. Its top was annealed with the learned potential PET-MAD-S 1.6, and r²SCAN+rVV10 then chose among several forms. The cell has r²SCAN+rVV10's own lattice constants. The crystal's own narrow channels run straight through the slab, to its held back. For this record DFT relaxed all but the 60 held atoms of the slab's 159 (Si₄₅N₆₉H₄₅), in a periodic cell of 13.16 by 13.16 Å at 120° (1.50 nm²) that is 27.5 Å high. Any DFT that went into making the slab beforehand, as for its lattice constants, was done in our DFT code, another plane-wave PAW code.", "dft": "Plane-wave PAW DFT in VASP 6.6.1, with a cutoff of 500 eV, the Γ point alone, Gaussian smearing of 0.01 eV and a dipole correction. Each gas is one molecule in a box, at the same cutoff. The PAW datasets are VASP's C_GW_new, H_GW, N_GW_new, O_GW_new, Pd_sv_GW and Si, whose projectors are applied in real space on slabs. Structures were converged on r²SCAN+rVV10's own forces, to 0.03 eV/Å unless a doubt says otherwise, by our optimiser, in which a learned potential only chooses the next point. Each energy is then a single point from a fresh start, with its total moment held at a whole number. Where a closed shell on a slab had orbitals that polarise easily, or a narrow gap, a start with opposed moments was tried too, and a triplet if that won, if the gap was narrow or, in r²SCAN+rVV10, if one atom had filled and empty levels close together. A molecule with a small gap was tried at other total moments. Other methods began from r²SCAN+rVV10's moments, and on a slab kept an open shell's total. The lowest state is given, and that search can miss a lower one. The values in HSE06-D3(BJ), rev-vdW-DF2 and RPBE are such single points on r²SCAN+rVV10's structures, and not those methods' own minima or saddles. RPBE has no dispersion term, so can put a state that dispersion binds, as it does a large adsorbed molecule, far too high. Short launches in RPBE start each run, seed its spins, and print the charges of r²SCAN+rVV10's orbitals, which they then hold still. Their energies and forces, of which VASP can warn, aren't used.", "search": "Paths were searched with the potential PET-MAD (PET-MAD-S 1.6, learned from r²SCAN without spin), with D3(BJ) added. From 18 choices of reacting atoms it relaxed 215 poses with the bonds half made, tried to climb from 36 of them to saddles, and drove the bonds from 20 other starts, and found 4 paths, repeats included. The choices were of these sorts: at an NH₂ bonded to one Si, with that group's own hydrogen; at an NH bonded to two Si, with that group's own hydrogen; at an NH₂ bonded to one Si, with the proton of a neighbour, an NH bonded to two Si; at an NH bonded to two Si, with the proton of a neighbour, an NH₂ bonded to one Si; at an NH bonded to two Si, with that group's own hydrogen, from a start that also touches an NH₂ bonded to one Si; at an NH₂ bonded to one Si, with that group's own hydrogen, from a start that also touches an NH bonded to two Si; at an NH₂ bonded to one Si, with that group's own hydrogen, from a start that also touches an NH₂ bonded to one Si. A second learned potential made 183 further searches for saddles and relaxed 200 poses of the adsorbed gas. 4 of the lowest paths were then tried in DFT. The record gives one that runs downhill from the gas if there is one, and otherwise the lowest, preferring those without side reactions. Each saddle has a negative curvature in DFT, and was followed down on both sides. A lower path, or another reaction altogether, may exist. Any barrier between the gas and the path's start wasn't searched for in DFT.", "clusters": "A value “on a cluster” is the slab's in HSE06-D3(BJ), plus the named method's less HSE06-D3(BJ)'s on C10H19NO4PdSi, which is cut from each structure around the reacting atoms, with H on its 3 cut bonds. A gas is its own cluster. Those runs are PySCF's, all-electron and scalar-relativistic (X2C), with density fitting and no counterpoise correction. The functionals are in x2c-TZVPPall with added diffuse functions, and the VV10 and rVV10 terms are evaluated on densities that were converged without them. Whatever the cluster leaves out, such as most of a molecule's binding by dispersion, stays the hybrid's. As a test of the cut, the change from r²SCAN+rVV10 to HSE06-D3(BJ) in the barrier differs by 0.01 eV between cluster and slab, or 1% of that value. In six other cases, ωB97M-V's values on a cluster lay a mean 0.07 eV (6%) from its values on the whole slab in our DFT code, mostly binding more, and 0.19 eV (25%) for one adsorption.", "zero_point_terms": "They are harmonic, from the vibrations of 13 atoms at and around the reacting bonds, with all the others held. Each is for r²SCAN+rVV10's own states, and needn't suit a method whose value is between others. None is given for a value whose free molecule isn't wholly among those atoms. DFT's are from central differences of 0.03 Å, which soften the turning of an X–H, so that a free H₂'s or HF's reads up to about 200i cm⁻¹. "}, "known_errors": ["This sort of step missed our check against measurements. Against 4 measured apparent activation energies, of silanes with silica's OH and of water with Al–CH₃, with zero-point terms added, r²SCAN+rVV10 was off by 0.27 eV on average (31% of their mean size), and too low in 2. On the same structures the error was 0.26 eV (30%) in HSE06-D3(BJ), 0.28 eV (33%) in rev-vdW-DF2, 0.48 eV (56%) in RPBE. Of 5 differences over 0.3 eV between those cases, r²SCAN+rVV10 had the right sign in 3, and was off by 0.45 eV (55%) on average. One reference was measured in supercritical CO₂, and one is our slope through two measured rates. No barrier of a metal precursor, or on a nitride, was checked. As a rough test of energies, one molecule's ligand exchanges in r²SCAN+rVV10 released this share of a whole cycle's measured heat, which includes the film's condensation: 72% for Al₂O₃. These checks, and any counts of repeated searches, are from calculations in our DFT code, another code. On our DFT code's structures for 81 cases, VASP's barriers and energies differed from that code's by a mean 0.016 eV in r²SCAN+rVV10 (1.4% of their mean size), by 0.009 eV or less in HSE06-D3(BJ) and RPBE (under 1%), and by 0.031 eV in rev-vdW-DF2 (3%). In the 38 quickest of 64 cases that were repeated whole, r²SCAN+rVV10's values differed by a median 0.013 eV (1%). But three of those searches ended with another path or site, and had values up to fourfold, or 1.5 eV, apart.", "In 97 random steps of this kind, searched with one potential, a second search with twice the tries found a path more than 0.1 eV lower, or one with no barrier, in 16, where barriers averaged 0.9 eV. Three slower ones hadn't ended, and neither search can find a mechanism that wasn't among its routes.", "In our DFT code, a finer k-mesh moved barriers and reaction energies by under 0.01 eV on average (under 1%), and by 0.17 eV at most.", "Energies are electronic ones, extrapolated to no smearing, with no zero-point, thermal or entropy terms and no spin–orbit coupling. They hold for this slab and coverage, and the slab's size wasn't varied for this case."], "doubts": ["Some of these results are doubtful; see the notes after them."], "reacting_bonds": {"site_and_mechanism": "at an NH₂ bonded to one Si, with that group's own hydrogen", "bonds_to_form": ["H137–O177", "Pd160–N134"], "bonds_to_break": ["N134–H137"], "bonds_free_to_break_or_stay": ["Pd160–O177", "Pd160–O181"]}, "outcome": "Two saddles were found on the path. The path's largest rise is from the path's start to the products apart.", "values": [{"quantity": "barrier", "definition": "The energy of saddle 2 less that of the path's start. It's the path's largest rise from a minimum to a later saddle.", "eV": {"r²SCAN+rVV10": 1.6, "HSE06-D3(BJ)": 1.58, "rev-vdW-DF2": 1.58, "RPBE": 1.63, "ωB97M-V on a cluster": 1.55}, "agreement": "The slab's 3 methods with dispersion span 0.02 eV, or 1% of r²SCAN+rVV10's value.", "zero_point_term_to_add_eV": {"r²SCAN+rVV10": -0.01}}, {"quantity": "saddle's energy from the gas", "definition": "The energy of saddle 2 less that of the reactants apart. It's negative where the saddle lies below the gas's level.", "eV": {"r²SCAN+rVV10": 0.54, "HSE06-D3(BJ)": 0.45, "rev-vdW-DF2": 0.65, "RPBE": 2.07, "ωB97M-V on a cluster": 0.44}, "agreement": "The slab's 3 methods with dispersion agree on the sign, and span 0.20 eV, or 37% of r²SCAN+rVV10's value. RPBE, without dispersion, has the same sign as r²SCAN+rVV10."}, {"quantity": "reverse barrier, out of an earlier well", "definition": "The energy of saddle 1 less that of intermediate 1. It's the largest such rise on the way back from the path's end. Intermediate 1 comes before the step's own change is complete, and from the path's end back to it the largest rise is only 0.31 eV in r²SCAN+rVV10.", "eV": {"r²SCAN+rVV10": 0.35, "HSE06-D3(BJ)": 0.42, "rev-vdW-DF2": 0.32, "RPBE": 0.36, "ωB97M-V on a cluster": 0.42}, "agreement": "The slab's 3 methods with dispersion span 0.10 eV, or 29% of r²SCAN+rVV10's value.", "zero_point_term_to_add_eV": {"r²SCAN+rVV10": -0.03}}, {"quantity": "largest rise", "definition": "Each method's own largest rise from one state to a later one, between the reactants and the products, among the states that it calculated. In r²SCAN+rVV10 it's from the path's start to the products apart.", "eV": {"r²SCAN+rVV10": 2.45, "HSE06-D3(BJ)": 2.36, "rev-vdW-DF2": 2.19, "RPBE": 2.07, "ωB97M-V on a cluster": 2.45}, "agreement": "The slab's 3 methods with dispersion span 0.26 eV, or 11% of r²SCAN+rVV10's value."}, {"quantity": "adsorption energy", "definition": "The energy of the path's start less that of the reactants apart. It's negative where the gas binds, before it reacts. Only places near the reacting sites were searched.", "eV": {"r²SCAN+rVV10": -1.06, "HSE06-D3(BJ)": -1.12, "rev-vdW-DF2": -0.93, "RPBE": 0.44, "ωB97M-V on a cluster": -1.11}, "agreement": "The slab's 3 methods with dispersion agree on the sign, and span 0.19 eV, or 18% of r²SCAN+rVV10's value. RPBE, without dispersion, has the opposite sign to r²SCAN+rVV10."}, {"quantity": "reaction energy", "definition": "The energy of the products apart less that of the reactants apart. It's negative where the step releases energy. The surface after was relaxed from this path's end, and may not be in its lowest form.", "eV": {"r²SCAN+rVV10": 1.39, "HSE06-D3(BJ)": 1.24, "rev-vdW-DF2": 1.26, "RPBE": 1.68, "ωB97M-V on a cluster": 1.34}, "agreement": "The slab's 3 methods with dispersion agree on the sign, and span 0.15 eV, or 11% of r²SCAN+rVV10's value. RPBE, without dispersion, has the same sign as r²SCAN+rVV10."}, {"quantity": "reaction energy to the lowest product found", "definition": "The same equation's energy, to the lowest product of a separate search over sites and conformers, which a learned potential proposed and DFT relaxed. No path to that product was calculated. This case's series take this value. Its route or site, before it relaxed: at an NH bonded to two Si, with the proton of a neighbour, an NH₂ bonded to one Si. In it N97 is bonded to Si86, Si70 and Pd160; H130 is bonded to N152; N152 is bonded to H158, H130, Si92 and Pd160; Pd160 is bonded to N97, O163, N144 and N152.", "eV": {"r²SCAN+rVV10": -0.05, "HSE06-D3(BJ)": -0.36, "rev-vdW-DF2": -0.08, "RPBE": 0.69}, "agreement": "The slab's 3 methods with dispersion agree on the sign, and span 0.31 eV. RPBE, without dispersion, has the opposite sign to r²SCAN+rVV10."}, {"quantity": "reaction energy before anything leaves", "definition": "The energy of the path's end less that of the reactants apart.", "eV": {"r²SCAN+rVV10": 0.23, "HSE06-D3(BJ)": 0.16, "rev-vdW-DF2": 0.37, "RPBE": 1.99, "ωB97M-V on a cluster": 0.14}, "agreement": "The slab's 3 methods with dispersion agree on the sign, and span 0.21 eV, or 91% of r²SCAN+rVV10's value. RPBE, without dispersion, has the same sign as r²SCAN+rVV10."}, {"quantity": "desorption energy of what leaves", "definition": "The energy of the products apart less that of the path's end. It includes the surface's relaxation afterwards, and no barrier to it was searched for.", "eV": {"r²SCAN+rVV10": 1.16, "HSE06-D3(BJ)": 1.08, "rev-vdW-DF2": 0.9, "RPBE": -0.31, "ωB97M-V on a cluster": 1.2}, "agreement": "The slab's 3 methods with dispersion agree on the sign, and span 0.26 eV, or 22% of r²SCAN+rVV10's value. RPBE, without dispersion, has the opposite sign to r²SCAN+rVV10."}], "rate_constants": {"about": "log₁₀ of rates in s⁻¹ over one saddle at one site, by harmonic transition-state theory. Each takes its method's energies, and r²SCAN+rVV10's quantum vibrations of the atoms that the zero-point terms cover, with those under 50 cm⁻¹ raised to that. The spread is that of the methods with dispersion. It isn't the whole error, since tunnelling, other paths, anharmonic motion and the other atoms' entropy are left out. None is given where a barrier is too low for the theory, or from a molecule that the method binds by under 3kT. They haven't been checked against measurements, and aren't rates of growth or etching.", "tables": [{"of": "Backwards from intermediate 1 over saddle 1.", "rates": [{"celsius": 100, "log10_per_second": {"r²SCAN+rVV10": 8.0, "HSE06-D3(BJ)": 7.1, "rev-vdW-DF2": 8.4, "RPBE": 7.8, "ωB97M-V on a cluster": 7.1}, "spread_in_decades": 1.3}, {"celsius": 200, "log10_per_second": {"r²SCAN+rVV10": 9.0, "HSE06-D3(BJ)": 8.3, "rev-vdW-DF2": 9.3, "RPBE": 8.8, "ωB97M-V on a cluster": 8.3}, "spread_in_decades": 1.0}, {"celsius": 300, "log10_per_second": {"r²SCAN+rVV10": 9.6, "HSE06-D3(BJ)": 9.0, "rev-vdW-DF2": 9.8, "RPBE": 9.5, "ωB97M-V on a cluster": 9.0}, "spread_in_decades": 0.8}, {"celsius": 400, "log10_per_second": {"r²SCAN+rVV10": 10.0, "HSE06-D3(BJ)": 9.6, "rev-vdW-DF2": 10.3, "RPBE": 10.0, "ωB97M-V on a cluster": 9.6}, "spread_in_decades": 0.7}]}]}, "notes": ["Where two minima follow each other on the path, the saddle between them wasn't located. They can differ in conformation or in bonding.", "The first search's path had its top at +0.55 eV from the reactants apart in r²SCAN+rVV10, and a saddle at which none of the step's bonds was clearly changing. So the search was repeated from another seed. That gave a path whose saddles and end reach +0.54 eV, and whose last energy, with any further reactions, is +1.39 eV. It was less sound or not clearly better, so this record gives the first. The first's last energy is +1.39 eV.", "HSE06-D3(BJ)'s exact exchange is on VASP's coarser grid (PRECFOCK = Fast). "], "states": {"about": "All of these are r²SCAN+rVV10's, unless a key names another method. An atom's number is its place in the cell, and a bonded neighbour is any atom within about 1.3 times the sum of the covalent radii, which at a saddle can be a mere contact. Energies count from the surface before the step, with any arriving gas far away. An imaginary wavenumber is from DFT's curvature along a direction that the optimiser's model gave, so its size is roughly a lower limit. Stiff vibrations are the harmonic ones above 1300 cm⁻¹, of the atoms around the reacting bonds alone. A slab's gap and edges are those of the whole thin slab at its k-points, surface states and underside included, so they aren't the material's own. Where a molecule has no bound empty level, its LUMO is a state of its box. The dipole is the whole cell's, and is positive where its positive end is on top. Bader's charges are from VASP's smooth valence density, in basins that critic2 found, and in tests lay up to 0.23 e from those of our DFT code (about 6% of Si's, and 10% of H's). Bader's charges are left out where their basins were doubtful, and on a slab with covalent bonds between like atoms, where their signs can mislead. Hirshfeld's are on another scale, and are usually several times smaller. ", "in_order": [{"state": "the surface before the step", "is": "a minimum", "lengths_Å": {"N134–H137": 1.01}, "stiff_vibrations_per_cm": [1526, 3502, 3602], "bonded_neighbours_Å": {"N134": "H140 1.01, H137 1.01, Si86 1.73", "H137": "N134 1.01"}, "bader_charges_e": {"N134": -1.65, "H137": 0.41}, "hirshfeld_charges_e": {"N134": -0.29, "H137": 0.1}, "gap_eV": {"r²SCAN+rVV10": 3.7, "HSE06-D3(BJ)": 4.14}, "band_edges_from_the_vacuum_eV": {"r²SCAN+rVV10": {"highest_filled": -4.24, "lowest_empty": -0.54}, "HSE06-D3(BJ)": {"highest_filled": -4.87, "lowest_empty": -0.73}}, "dipole_e_Å": 0.75}, {"state": "the arriving gas", "is": "a molecule of PdC₁₀H₁₄O₄", "lengths_Å": {"Pd160–O177": 1.98, "Pd160–O181": 1.98}, "stiff_vibrations_per_cm": [1395, 1434, 1544, 2962, 2984], "bonded_neighbours_Å": {"Pd160": "O163 1.98, O181 1.98, O167 1.98, O177 1.98", "O177": "C176 1.27, Pd160 1.98", "O181": "C179 1.27, Pd160 1.98"}, "hirshfeld_charges_e": {"O177": -0.23, "O181": -0.23}, "homo_lumo_gap_eV": {"r²SCAN+rVV10": 2.99, "HSE06-D3(BJ)": 4.24}}, {"state": "the path's start", "is": "a minimum", "energy_eV": -1.06, "lengths_Å": {"H137–O177": 2.36, "Pd160–N134": 3.61, "N134–H137": 1.01, "Pd160–O177": 1.99, "Pd160–O181": 1.98}, "stiff_vibrations_per_cm": [1387, 1422, 1522, 1536, 2934, 2982, 3473, 3587], "bonded_neighbours_Å": {"N134": "H140 1.01, H137 1.01, Si86 1.72", "H137": "N134 1.01", "Pd160": "O167 1.98, O181 1.98, O163 1.99, O177 1.99", "O177": "C176 1.28, Pd160 1.99", "O181": "C179 1.28, Pd160 1.98"}, "bader_charges_e": {"N134": -1.67, "H137": 0.43, "Pd160": 0.96, "O177": -1.11, "O181": -1.11, "sum over the atoms from the gas": -0.01}, "hirshfeld_charges_e": {"N134": -0.29, "H137": 0.06, "O177": -0.21, "O181": -0.22}, "gap_eV": {"r²SCAN+rVV10": 1.88, "HSE06-D3(BJ)": 3.1}, "dipole_e_Å": 0.64}, {"state": "saddle 1", "is": "a saddle", "energy_eV": -0.3, "lengths_Å": {"H137–O177": 2.26, "Pd160–N134": 2.38, "N134–H137": 1.01, "Pd160–O177": 2.32, "Pd160–O181": 1.97}, "angles_deg": {"N134–H137–O177": 109, "Pd160–O177–H137": 72, "H137–N134–Pd160": 96, "O177–Pd160–N134": 72, "O181–Pd160–N134": 86}, "stiff_vibrations_per_cm": [1383, 1433, 1577, 1589, 2951, 2975, 3442, 3538], "bonded_neighbours_Å": {"N134": "H137 1.01, H140 1.02, Si86 1.75, Pd160 2.38", "H137": "N134 1.01", "Pd160": "O181 1.97, O163 2.00, O167 2.02, O177 2.32, N134 2.38", "O177": "C176 1.25, Pd160 2.32", "O181": "C179 1.28, Pd160 1.97"}, "hirshfeld_charges_e": {"N134": -0.27, "H137": 0.09, "O177": -0.26, "O181": -0.2}, "gap_eV": {"r²SCAN+rVV10": 1.73, "HSE06-D3(BJ)": 3.06}, "dipole_e_Å": 0.61}, {"state": "intermediate 1", "is": "a minimum", "energy_eV": -0.65, "lengths_Å": {"H137–O177": 2.31, "Pd160–N134": 2.07, "N134–H137": 1.02, "Pd160–O177": 2.82, "Pd160–O181": 2.01}, "stiff_vibrations_per_cm": [1385, 1404, 1578, 1629, 2942, 2979, 3359, 3495], "bonded_neighbours_Å": {"N134": "H137 1.02, H140 1.03, Si86 1.78, Pd160 2.07", "H137": "N134 1.02", "Pd160": "O167 2.00, O181 2.01, O163 2.01, N134 2.07", "O177": "C176 1.24", "O181": "C179 1.29, Pd160 2.01"}, "bader_charges_e": {"N134": -1.52, "H137": 0.47, "Pd160": 0.93, "O177": -1.21, "O181": -1.14}, "hirshfeld_charges_e": {"N134": -0.23, "H137": 0.1, "O177": -0.27, "O181": -0.22}, "gap_eV": {"r²SCAN+rVV10": 2.11, "HSE06-D3(BJ)": 3.31}, "dipole_e_Å": 0.76}, {"state": "intermediate 2", "is": "a minimum", "energy_eV": -0.62, "lengths_Å": {"H137–O177": 1.9, "Pd160–N134": 2.08, "N134–H137": 1.03, "Pd160–O177": 2.82, "Pd160–O181": 2.0}}, {"state": "saddle 2", "is": "a saddle", "energy_eV": 0.54, "lengths_Å": {"H137–O177": 0.99, "Pd160–N134": 2.0, "N134–H137": 2.5, "Pd160–O177": 3.29, "Pd160–O181": 2.08}, "angles_deg": {"N134–H137–O177": 143, "Pd160–O177–H137": 31, "H137–N134–Pd160": 66, "O177–Pd160–N134": 74, "O181–Pd160–N134": 82}, "stiff_vibrations_per_cm": [1357, 1366, 1449, 1524, 2932, 2964, 3236, 3393], "bonded_neighbours_Å": {"N134": "H140 1.02, Si86 1.73, Pd160 2.00", "H137": "O177 0.99", "Pd160": "N134 2.00, O163 2.00, O167 2.04, O181 2.08", "O177": "H137 0.99, C176 1.31", "O181": "C179 1.27, Pd160 2.08"}, "hirshfeld_charges_e": {"N134": -0.36, "H137": 0.12, "O177": -0.11, "O181": -0.2}, "gap_eV": {"r²SCAN+rVV10": 0.88, "HSE06-D3(BJ)": 1.82}, "dipole_e_Å": 1.46}, {"state": "the path's end", "is": "a minimum", "energy_eV": 0.23, "lengths_Å": {"H137–O177": 1.0, "Pd160–N134": 1.98, "N134–H137": 4.07, "Pd160–O177": 4.24, "Pd160–O181": 2.03}, "stiff_vibrations_per_cm": [1355, 1372, 1498, 1517, 2949, 2973, 3096, 3492], "bonded_neighbours_Å": {"N134": "H140 1.02, Si86 1.70, Pd160 1.98", "H137": "O177 1.00", "Pd160": "N134 1.98, O163 2.00, O181 2.03, O167 2.03", "O177": "H137 1.00, C176 1.31", "O181": "C179 1.27, Pd160 2.03"}, "bader_charges_e": {"N134": -1.62, "H137": 0.69, "Pd160": 0.88, "O177": -1.22, "O181": -1.13}, "hirshfeld_charges_e": {"N134": -0.38, "H137": 0.13, "O177": -0.12, "O181": -0.15}, "gap_eV": {"r²SCAN+rVV10": 1.0, "HSE06-D3(BJ)": 1.94}, "dipole_e_Å": 1.42}, {"state": "the surface after the step", "is": "a minimum", "lengths_Å": {"Pd160–N134": 1.92}, "stiff_vibrations_per_cm": [3438], "bonded_neighbours_Å": {"N134": "H140 1.02, Si86 1.75, Pd160 1.92", "Pd160": "N134 1.92, O163 2.01, O167 2.03"}, "bader_charges_e": {"N134": -1.46, "Pd160": 0.74}, "hirshfeld_charges_e": {"N134": -0.31}, "gap_eV": {"r²SCAN+rVV10": 0.95, "HSE06-D3(BJ)": 1.97}, "band_edges_from_the_vacuum_eV": {"r²SCAN+rVV10": {"highest_filled": -4.07, "lowest_empty": -3.12}, "HSE06-D3(BJ)": {"highest_filled": -4.6, "lowest_empty": -2.63}}, "dipole_e_Å": 0.9}, {"state": "the leaving gas", "is": "a molecule of C₅H₈O₂", "lengths_Å": {"H137–O177": 1.03}, "stiff_vibrations_per_cm": [1334, 1392, 1561, 1635, 2585, 2953, 2976], "bonded_neighbours_Å": {"H137": "O177 1.03", "O177": "H137 1.03, C176 1.32", "O181": "C179 1.25"}, "hirshfeld_charges_e": {"H137": 0.11, "O177": -0.17, "O181": -0.23}, "homo_lumo_gap_eV": {"r²SCAN+rVV10": 4.07, "HSE06-D3(BJ)": 4.95}}]}, "structures": {"about": "Positions in Å of the reacting groups and the atoms that hold them, with the vacuum along +z. The slab is periodic in its plane, so two bonded atoms may be printed a cell apart. The minima and saddles are r²SCAN+rVV10's.", "the path's start": "Si86 1.54 9.80 13.00; N134 2.12 8.98 14.40; H137 2.08 9.55 15.23; H140 1.77 8.05 14.58; Pd160 1.53 10.81 17.45; C161 3.43 14.60 17.15; C162 2.34 13.58 17.32; O163 2.75 12.37 17.29; C164 1.01 14.01 17.46; C165 -0.12 13.18 17.55; C166 -1.49 13.79 17.56; O167 -0.12 11.91 17.58; H168 3.10 15.60 17.43; H169 4.30 14.31 17.73; H170 3.73 14.62 16.09; H171 0.84 15.08 17.45; H172 -1.46 14.87 17.70; H173 -2.09 13.33 18.35; H174 -1.98 13.56 16.61; C175 4.50 7.80 17.04; C176 3.16 8.43 17.28; O177 3.18 9.71 17.31; C178 2.03 7.62 17.39; C179 0.71 8.05 17.50; C180 -0.40 7.03 17.53; O181 0.30 9.26 17.56; H182 4.74 7.89 15.98; H183 5.27 8.34 17.60; H184 4.51 6.75 17.31; H185 2.20 6.55 17.34; H186 -0.03 6.02 17.65; H187 -0.96 7.10 16.59; H188 -1.09 7.27 18.34", "saddle 1": "Si86 1.54 9.83 13.01; N134 1.93 9.01 14.51; H137 2.91 8.98 14.77; H140 1.60 8.05 14.51; Pd160 1.14 9.87 16.59; C161 2.99 13.65 17.26; C162 1.94 12.57 17.25; O163 2.27 11.52 16.60; C164 0.72 12.81 17.89; C165 -0.37 11.92 17.98; C166 -1.65 12.39 18.62; O167 -0.39 10.73 17.57; H168 2.71 14.47 17.93; H169 3.94 13.22 17.58; H170 3.13 14.03 16.25; H171 0.60 13.78 18.34; H172 -1.59 13.42 18.97; H173 -1.90 11.74 19.46; H174 -2.46 12.30 17.89; C175 4.30 6.72 17.52; C176 2.99 7.45 17.26; O177 3.09 8.67 17.00; C178 1.79 6.70 17.35; C179 0.48 7.11 17.13; C180 -0.64 6.14 17.44; O181 0.04 8.23 16.70; H182 4.90 6.77 16.60; H183 4.85 7.25 18.30; H184 4.16 5.68 17.80; H185 1.90 5.67 17.68; H186 -0.29 5.13 17.61; H187 -1.38 6.14 16.63; H188 -1.16 6.50 18.34", "saddle 2": "Si86 1.54 9.81 13.05; N134 2.14 8.95 14.43; H137 3.61 7.57 15.91; H140 1.83 7.98 14.32; Pd160 1.84 9.26 16.37; C161 2.15 13.46 17.08; C162 2.01 11.99 17.37; O163 1.96 11.26 16.32; C164 1.91 11.56 18.70; C165 1.73 10.25 19.14; C166 1.60 9.98 20.62; O167 1.65 9.22 18.40; H168 2.42 14.02 17.98; H169 2.89 13.63 16.29; H170 1.20 13.84 16.70; H171 1.97 12.33 19.45; H172 1.68 10.88 21.21; H173 2.37 9.27 20.92; H174 0.63 9.51 20.81; C175 5.99 6.14 17.48; C176 4.60 6.53 17.13; O177 4.55 7.42 16.17; C178 3.49 6.01 17.76; C179 2.18 6.42 17.43; C180 1.00 5.97 18.24; O181 1.96 7.18 16.44; H182 6.48 5.73 16.59; H183 6.56 7.03 17.77; H184 6.02 5.41 18.29; H185 3.64 5.30 18.56; H186 1.25 5.17 18.93; H187 0.19 5.66 17.57; H188 0.64 6.84 18.80", "the path's end": "Si86 1.54 9.81 13.07; N134 2.00 9.01 14.50; H137 5.25 7.20 16.16; H140 1.88 8.00 14.46; Pd160 2.84 9.45 16.24; C161 2.23 13.60 16.95; C162 2.59 12.17 17.22; O163 2.20 11.35 16.31; C164 3.32 11.88 18.37; C165 3.82 10.62 18.75; C166 4.51 10.47 20.08; O167 3.73 9.56 18.07; H168 2.24 14.20 17.86; H169 2.97 14.01 16.25; H170 1.27 13.67 16.45; H171 3.52 12.71 19.04; H172 4.66 11.42 20.58; H173 5.48 9.98 19.93; H174 3.92 9.81 20.72; C175 6.33 4.65 17.75; C176 5.40 5.69 17.28; O177 5.96 6.59 16.50; C178 4.05 5.70 17.58; C179 3.19 6.71 17.09; C180 1.77 6.79 17.53; O181 3.64 7.58 16.28; H182 6.68 4.08 16.88; H183 7.22 5.11 18.20; H184 5.87 3.96 18.46; H185 3.66 4.93 18.23; H186 1.42 5.85 17.96; H187 1.14 7.09 16.69; H188 1.68 7.57 18.30"}, "notes_on_the_results": {"doubts": ["In the lowest product the remaining chelate has opened, and the metal is bonded to three N atoms.", "At saddle 2 none of the step's own bonds is clearly forming or breaking: each is either well beyond a bond's length or little changed by the unstable mode, in which H182 moves most. So it's either a very loose saddle or that of another motion on the way, such as a group's turning. Values that rest on it are this path's, and a better path may lie lower.", "This path's product lies 1.4 eV above the lowest that was found in r²SCAN+rVV10, so the rise to it is this path's alone, and the step's may be far lower."]}, "run_times": ["search for the step's paths with the learned potential PET-MAD and D3(BJ), 2 runs (188 atoms): 13,651 to 19,455 s each on 16 vCPUs (AMD EPYC).", "first guesses at the step's saddles with the learned potential PET-MAD and D3(BJ), 2 runs (188 atoms): 931 to 1,159 s each on 16 vCPUs (AMD EPYC).", "searches for saddles and their ends with a learned potential, and not DFT, 6 runs (188 atoms): 23 to 631 s each on one shared H100.", "relaxations with a learned potential, and not DFT, 3 runs (173 to 188 atoms): 40 to 50 s each on one shared H100.", "checks of the proposed structures with the learned potential PET-MAD and D3(BJ), 3 runs (188 atoms): 126 to 1,706 s each on 8 vCPUs (AMD EPYC, Intel Xeon).", "search for the lowest product with the learned potential PET-MAD and D3(BJ) (188 atoms): 1,516 s on 16 vCPUs (AMD EPYC).", "single points of a molecule or a capped cluster in HSE06-D3(BJ), ωB97M-V, r²SCAN+rVV10, in a triple-zeta basis, in PySCF, 2 runs (7 to 15 atoms): 25 to 73 s each on 8 vCPUs (AMD EPYC, Intel Xeon).", "single points of a molecule or a capped cluster in HSE06-D3(BJ), ωB97M-V, r²SCAN+rVV10, in a triple-zeta basis, in PySCF, 7 runs (21 to 36 atoms): 164 to 678 s each on 16 vCPUs (AMD EPYC, Intel Xeon)."]}